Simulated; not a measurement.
{"formula": "ZrTaFe", "space_group": "Amm2", "property": "altermagnetism and spin splitting", "method": {"name": "r²SCAN", "program": "dft", "known_error": "Its classing of a given order agreed with a second analysis for all 137 antiferromagnets in our tests, so it is as sure as the calculated order and structure."}, "notes": ["The values leave out spin–orbit coupling.", "The remaining notes are on the crystal's structure and ground state.", "r²SCAN puts the magnetic metals Cr, Fe and Co too low in energy beside many of their compounds, so one that has been made can seem unstable, most of all where that element is among its competing phases.", "r²SCAN can give a metal moments that are too large, or that the real one lacks, and can choose the wrong order."], "caution": "The crystal's structure or ground state is in some doubt; see the notes after the results.", "values": {"is_altermagnet": false, "largest_spin_moment_within_a_sphere_μB": 2.44}, "structure": {"cell": {"a": 8.648, "b": 5.404, "c": 8.97}, "sites": [["Zr", "4c", 0.1978, 0, 0], ["Zr", "4c", 0.3224, 0, 0.3294], ["Ta", "4c", 0.2618, 0, 0.6588], ["Ta", "4d", 0, 0.2443, 0.2615], ["Fe", "2a", 0, 0, 0.5068], ["Fe", "2b", 0.5, 0, 0.8378], ["Fe", "4e", 0.5, 0.2378, 0.0772]], "relaxed_in": "r²SCAN", "starting_structure": "a guess, made by putting other elements into another crystal's structure, and relaxing or resizing it with learned potentials"}, "ground_state": {"method": "r²SCAN", "program": "dft", "energy_above_hull_meV_per_atom": 67, "magnetic_order": "antiferromagnetic"}, "notes_on_the_results": {"notes": ["In the calculated order, spins are parallel out to 4.49 Å, and opposed in half of the Fe1–Fe3 pairs at 4.59 Å and in none of the Fe2–Fe3 pairs at 4.62 Å. An element's sites are numbered as they come in the structure. The real crystal's pattern can be another.", "It isn't an altermagnet, since a translation takes one spin's atoms to the other's, which makes the two spins' bands the same at every k-point. None of the orders that were searched is one.", "The remaining notes are on the crystal's structure and ground state.", "Another structure of this formula, one from OQMD in space group Imma, lies 23 meV per atom below the crystal."]}}